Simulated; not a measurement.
{"material": "amorphous B₄₁Al₄₀Si₁₉ oxide", "family": "silicate glasses and oxynitrides", "design": {"base": "B", "second": "Si", "second_percent": 19, "third": "Al", "third_percent": 40, "fourth": null, "fourth_percent": 0, "nitrogen": 0}, "nominal_atomic_percent": {"Al": 15.41, "B": 15.8, "O": 61.46, "Si": 7.32}, "method": "One cell of this glass, which learned potentials quenched from the melt and DFT then relaxed. One cell's values scatter about the glass's. Springs kept the hot anions from pairing. So fast a quench leaves more disorder than a real glass has, and the composition may really crystallise or unmix. VASP then calculated the cells in r²SCAN+rVV10 at one k-point, without spin. A cell counts as relaxed if no force is over 0.15 eV/Å. A learned potential proposes how the ions follow a strain or a field, and directions in which it slides are pinned. That can leave one cell's modulus a fifth too high. The moduli are Voigt's averages, an upper bound. Neighbours are counted within 1.32 times the cation's usual distance to its three nearest anions, and their means are over the cations. The mean bond length averages each kind of bond's median. The formation energy is from the elements' crystals and molecules, whose runs had their own cutoff and k-meshes, with no correction. The electrons' responses are plain r²SCAN's. The spectrum is of independent electrons on a finer mesh, with the empty bands raised by HSE06's shift. Tauc's line is fitted where α is 30,000 to 200,000 per cm, and no gap is given where it ends well below the cells' lowest transitions. The index is at 633 nm, from ε∞ in a finite field, with that spectrum's dispersion.", "check_against_measurements": {"summary": "Against measurements on dense films and bulk glasses of oxides and oxynitrides, this method's mean error, and its root-mean-square error in a change, were: density 1% low and 5% (45 cases); Young's modulus 18% low and 21% (29 cases); index 1% high and 3% (34 cases); dielectric constant κ 3% low and 37% (76 cases); Tauc gap 13% low and 23% (31 cases, and 1 with no value). Over amorphous materials of all sorts, they were 1% high and 2% for 50 bond lengths, and 1% high and 13% for 53 coordination numbers. No formation energy or thermal conductivity was compared.", "properties": {"density": {"bar": "met", "least_change_taken_as_resolved": "12%"}, "Young's modulus": {"bar": "missed, with an error in a change of 21% (23% among films), against a bar of 11% and 64% for predicting no change", "least_change_taken_as_resolved": "26%"}, "refractive index": {"bar": "missed, with an error in a change of 4.1% among films, against a bar of 3.5% and 19% for predicting no change", "least_change_taken_as_resolved": "7%"}, "dielectric constant κ": {"bar": "missed, with an error in a change of 37% (45% among films), against a bar of 15% and 90% for predicting no change", "least_change_taken_as_resolved": "57%"}, "Tauc gap": {"bar": "missed, with an error in a change of 23%, against a bar of 9% and 39% for predicting no change", "least_change_taken_as_resolved": "26%"}, "mean bond length": {"bar": "missed, with an error in a change of 2.7% among films, against a bar of 2% and 22% for predicting no change", "least_change_taken_as_resolved": "4%"}, "mean coordination number": {"bar": "missed, with an error in a change of 13% (15% among films), against a bar of 10% and 69% for predicting no change", "least_change_taken_as_resolved": "17%"}}}, "atoms_in_the_cell": {"Al": 15, "B": 15, "O": 61, "Si": 8}, "density_g_per_cm3": 2.541, "youngs_modulus_gpa": 92.389, "mean_coordination": 3.921, "mean_bond_length_angstrom": 1.63, "formation_energy_ev_per_atom": -2.863, "static_dielectric_constant": 5.648, "refractive_index": 1.566, "tauc_gap_ev": 6.808, "bulk_modulus_gpa": 58.761, "shear_modulus_gpa": 37.315, "electronic_dielectric_constant": 2.423, "hse06_gap_between_levels_at_gamma_ev": 6.219, "failures": [], "structure_from_the_learned_potential": {"cubic_cell_side_angstrom": 10.521, "positions_angstrom": {"Al": [[2.962, 1.781, 4.004], [7.701, 1.343, 1.611], [4.66, 0.404, 1.564], [4.743, 9.89, 9.249], [6.591, 9.627, 6.529], [6.143, 4.762, 9.131], [9.514, 8.864, 7.384], [1.632, 2.472, 9.056], [0.713, 6.306, 7.678], [3.679, 7.711, 7.804], [6.812, 7.417, 8.808], [7.556, 0.065, 8.902], [9.419, 3.965, 8.337], [10.495, 0.996, 7.545], [7.507, 6.649, 0.803]], "B": [[9.945, 10.385, 2.215], [6.938, 9.309, 0.785], [2.513, 8.216, 3.908], [3.132, 5.553, 1.366], [4.591, 7.595, 5.195], [8.564, 6.027, 3.314], [5.399, 5.682, 6.87], [1.237, 6.862, 0.539], [3.144, 4.99, 8.191], [7.785, 2.814, 10.122], [0.506, 2.897, 3.534], [1.95, 10.189, 7.744], [5.035, 2.29, 10.478], [9.775, 6.764, 9.525], [9.051, 9.625, 4.658]], "O": [[6.214, 6.127, 10.235], [4.353, 2.783, 3.85], [9.582, 8.591, 5.471], [1.852, 1.033, 7.987], [5.249, 9.006, 5.502], [1.162, 8.18, 3.932], [4.651, 6.939, 6.516], [3.083, 9.438, 8.087], [5.252, 6.933, 4.175], [9.097, 10.474, 8.044], [7.836, 2.509, 5.653], [7.651, 8.457, 7.402], [7.381, 1.534, 3.285], [9.082, 0.329, 1.327], [7.109, 8.223, 1.523], [5.858, 0.809, 5.502], [6.497, 0.06, 1.176], [9.839, 3.366, 4.053], [9.534, 4.164, 6.629], [5.629, 4.906, 5.724], [7.655, 1.59, 9.587], [3.264, 0.43, 5.082], [4.601, 1.015, 10.148], [9.516, 9.865, 3.455], [2.504, 6.311, 8.08], [9.798, 6.539, 3.663], [2.95, 1.141, 2.269], [3.536, 4.317, 1.755], [3.202, 7.92, 5.039], [8.397, 6.908, 9.713], [5.857, 4.638, 2.979], [0.63, 6.561, 6.005], [2.397, 3.957, 8.559], [10.274, 5.409, 8.864], [7.854, 3.916, 9.207], [7.84, 2.954, 0.92], [10.284, 7.645, 8.394], [6.011, 10.477, 7.988], [7.968, 10.279, 5.27], [0.778, 9.723, 7.221], [5.034, 10.36, 3.184], [7.098, 9.198, 9.914], [0.764, 10.45, 1.975], [3.994, 6.618, 1.29], [1.581, 2.738, 4.323], [5.056, 8.13, 8.791], [3.129, 8.556, 2.751], [6.544, 5.912, 7.733], [8.28, 5.78, 2.039], [7.681, 5.87, 4.356], [0.552, 2.512, 2.213], [10.464, 6.919, 0.214], [4.485, 4.973, 7.921], [5.16, 2.343, 1.405], [4.22, 9.357, 0.549], [2.021, 7.982, 0.348], [1.779, 1.734, 0.051], [10.191, 1.604, 5.981], [10.419, 2.513, 8.622], [5.314, 3.328, 9.733], [1.798, 5.705, 1.044]], "Si": [[7.249, 1.302, 4.807], [6.097, 5.546, 4.308], [9.422, 2.966, 5.575], [4.713, 10.403, 4.711], [4.754, 3.56, 2.529], [0.067, 7.36, 4.762], [1.482, 1.345, 1.552], [3.385, 8.132, 1.225]]}}, "structure_relaxed_by_dft": {"cubic_cell_side_angstrom": 10.492, "positions_angstrom": {"Al": [[2.94, 1.759, 4.0], [7.68, 1.329, 1.614], [4.644, 0.4, 1.561], [4.721, 9.87, 9.214], [6.58, 9.608, 6.516], [6.126, 4.752, 9.107], [9.484, 8.839, 7.358], [1.628, 2.466, 9.02], [0.717, 6.295, 7.661], [3.674, 7.696, 7.774], [6.798, 7.409, 8.79], [7.54, 0.068, 8.892], [9.4, 3.972, 8.332], [10.46, 1.0, 7.512], [7.483, 6.614, 0.801]], "B": [[9.912, 10.331, 2.189], [6.92, 9.271, 0.798], [2.505, 8.215, 3.901], [3.119, 5.52, 1.375], [4.593, 7.572, 5.177], [8.569, 5.989, 3.287], [5.4, 5.664, 6.85], [1.232, 6.85, 0.545], [3.144, 4.977, 8.171], [7.767, 2.812, 10.103], [0.487, 2.89, 3.522], [1.947, 10.17, 7.688], [5.012, 2.284, 10.451], [9.749, 6.761, 9.515], [9.018, 9.607, 4.645]], "O": [[6.182, 6.116, 10.214], [4.342, 2.748, 3.857], [9.537, 8.562, 5.451], [1.851, 1.045, 7.937], [5.249, 8.978, 5.49], [1.154, 8.21, 3.948], [4.646, 6.912, 6.496], [3.075, 9.418, 8.044], [5.26, 6.912, 4.154], [9.075, 10.45, 8.025], [7.79, 2.537, 5.652], [7.632, 8.437, 7.383], [7.361, 1.54, 3.283], [9.037, 0.288, 1.296], [7.085, 8.183, 1.537], [5.833, 0.812, 5.5], [6.475, 0.053, 1.184], [9.795, 3.385, 4.039], [9.51, 4.182, 6.624], [5.633, 4.882, 5.706], [7.605, 1.595, 9.561], [3.237, 0.403, 5.078], [4.575, 1.012, 10.119], [9.483, 9.856, 3.447], [2.507, 6.301, 8.061], [9.797, 6.528, 3.632], [2.937, 1.13, 2.262], [3.519, 4.28, 1.762], [3.203, 7.902, 5.024], [8.367, 6.887, 9.688], [5.852, 4.604, 2.971], [0.637, 6.542, 5.986], [2.388, 3.949, 8.537], [10.262, 5.402, 8.863], [7.835, 3.915, 9.19], [7.84, 2.942, 0.932], [10.264, 7.638, 8.374], [5.996, 10.453, 7.973], [7.948, 10.276, 5.272], [0.769, 9.712, 7.163], [5.013, 10.332, 3.181], [7.09, 9.166, 9.894], [0.76, 10.395, 1.939], [3.991, 6.581, 1.298], [1.569, 2.732, 4.309], [5.045, 8.115, 8.762], [3.112, 8.534, 2.732], [6.544, 5.903, 7.713], [8.277, 5.734, 2.014], [7.69, 5.838, 4.341], [0.525, 2.476, 2.205], [10.427, 6.933, 0.235], [4.486, 4.956, 7.904], [5.154, 2.321, 1.411], [4.227, 9.328, 0.543], [2.037, 7.955, 0.328], [1.772, 1.716, 0.037], [10.138, 1.616, 5.951], [10.382, 2.505, 8.597], [5.298, 3.33, 9.721], [1.784, 5.685, 1.057]], "Si": [[7.218, 1.319, 4.806], [6.103, 5.522, 4.29], [9.378, 2.991, 5.563], [4.698, 10.369, 4.709], [4.741, 3.528, 2.535], [0.07, 7.348, 4.747], [1.471, 1.325, 1.536], [3.394, 8.101, 1.219]]}}, "run_times": ["melt and quench on the learned potential PET-MAD-S 1.6 (with VASP's single points, to correct its pressure), 6 runs (99 to 101 atoms): 6,199 to 8,592 s each on 4 vCPUs (AMD EPYC).", "r²SCAN+rVV10 relaxation in VASP, 6 runs (99 to 101 atoms): 254 to 431 s each on 16 vCPUs (AMD EPYC, Intel Xeon).", "r²SCAN response to a field in VASP, 4 runs (99 to 101 atoms): 436 to 1,701 s each on 16 vCPUs (AMD EPYC, Intel Xeon).", "r²SCAN+rVV10 force constants in VASP, 4 runs (99 to 101 atoms): 443 to 1,236 s each on 16 vCPUs (AMD EPYC, Intel Xeon).", "r²SCAN+rVV10 elastic constants in VASP, 6 runs (99 to 101 atoms): 552 to 971 s each on 16 vCPUs (AMD EPYC, Intel Xeon).", "HSE06 levels in VASP, 4 runs (99 to 101 atoms): 74 to 173 s each on 16 vCPUs (AMD EPYC, Intel Xeon).", "r²SCAN optical spectrum in VASP, 4 runs (99 to 101 atoms): 297 to 884 s each on 16 vCPUs (AMD EPYC, Intel Xeon).", "r²SCAN response to a field in VASP (again, by damped steps, as the Born charges had missed their sum rule) (101 atoms): 1,080 s on 16 vCPUs (Intel Xeon)."]}